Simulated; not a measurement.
{"formula": "Mg2CoSi2", "space_group": "C2/m", "property": "plasma frequency and Fermi velocity", "method": {"name": "r²SCAN", "program": "The DFT code and BoltzTraP2 26.3.1", "known_error": "In our tests on 28 metals, its plasma frequencies missed the measured ones by 13% in the median and were mostly too high, most of all in the magnets Fe and FeSn, at 1.7 and 2.6 times the measured."}, "notes": ["BoltzTraP2 interpolated the bands from 1014 irreducible k-points. The sums over the Fermi surface are at 300 K, without spin–orbit coupling. The plasma frequency is Drude's, unscreened. All electrons are taken to have one mean free path λ, which isn't calculated. Correlations that make electrons heavier are left out.", "The remaining notes are on the crystal's structure and ground state.", "r²SCAN puts the magnetic metals Cr, Fe and Co too low in energy beside many of their compounds, so one that has been made can seem unstable, most of all where that element is among its competing phases."], "values": {"plasma_frequency_eV": 3.98, "rms_fermi_velocity_1e5_m_per_s": 5.49, "resistivity_times_mean_free_path_1e-16_ohm_m2": 18.0, "lowest_plasma_frequency_eV": 3.08, "highest_plasma_frequency_eV": 4.91, "resistivity_times_mean_free_path_along_best_axis_1e-16_ohm_m2": 12.2, "resistivity_times_mean_free_path_along_worst_axis_1e-16_ohm_m2": 26.6}, "structure": {"cell": {"a": 9.628, "b": 3.959, "c": 9.311, "beta": 118.92}, "sites": [["Mg", "4i", 0.0027, 0, 0.1734], ["Mg", "4i", 0.1931, 0, 0.6048], ["Co", "4i", 0.2728, 0, 0.1269], ["Si", "4i", 0.355, 0, 0.9388], ["Si", "4i", 0.4973, 0, 0.6262]], "relaxed_in": "r²SCAN", "starting_structure": "a calculated one from the Alexandria database"}, "ground_state": {"method": "r²SCAN", "program": "dft", "energy_above_hull_meV_per_atom": 75, "magnetic_order": "none"}, "notes_on_the_results": {"notes": ["The plasma frequency is 4.91 eV along b, 3.73 at 7° from [101] and 3.08 at 10° from [10−1], with a root mean square of 3.98. On their own k-mesh, these sums have 0.31 states per eV and atom at the Fermi level.", "The resistivity times λ is 12.2 × 10⁻¹⁶ Ω m² along b, 20.9 at 9° from [101] and 26.6 at 11° from [10−1], with a harmonic mean of 18.0."]}, "run_times": {"this_property": ["r²SCAN single point with band energies, 5 runs (10 atoms, 300 k-points): from 10 s (bands at 134 k-points) to 16 s (bands at 1,014 k-points) on 16 vCPUs (AMD EPYC), summing to 61 s.", "BoltzTraP2, band interpolation and Boltzmann transport, 3 runs (10 atoms, 5 bands): from 3 s (134 irreducible k-points) to 7 s (1,014 irreducible k-points) on 4 vCPUs (AMD EPYC), summing to 13 s.", "Together these used 17 vCPU-minutes."]}}